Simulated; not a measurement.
{"material": "amorphous SiO₂/largely crystalline HfO₂ with an oxide layer of 75% Sr and 25% Al", "family": "dipole layers between amorphous silica and largely crystalline hafnia", "design": {"dopant": "Al", "codopant": "Sr", "share": 75}, "added_cations_1e14_per_cm2": {"Al": 1.81, "Sr": 5.44}, "method": "Learned potentials made this structure. NEP89 quenched the two films, and PET-MAD relaxed them, and then, with every mass set to 25 u, melted the middle of the stack at 5000 K, held it at 3200 K for 4.5 ps, cooled it to 1400 K in 9 ps and then to 100 K, and relaxed it. r²SCAN at 500 eV (PAW, Γ point, dipole correction) then relaxed it for up to 12 steps, towards 0.12 eV/Å. Atoms tagged 0 stayed where the potentials put them, and those tagged 2 moved as one body. The undoped stacks' and crystalline oxides' values were calculated beforehand in the DFT code, with the same PAW files. A threshold shift is the vacuum step of a blank, which is the same stack with a layer of HfO₂, less this stack's.", "check_against_measurements": "This method missed its check: for six elements, differences between mean shifts were 0.32 V off, where 0.25 was allowed and predicting no change gives 0.44. That supports a large change's direction, and not its size. The other quantities are unchecked. Measured with Al alone, in other stacks: +40 mV for each 10¹⁴/cm² (Suarez-Segovia et al., IEEE Electron Device Letters), and +0.12 V for 0.56 nm of its oxide (Zheng et al., IEEE Transactions on Electron Devices, 2022). Measured with Sr alone, in other stacks: the most negative of five caps of unknown dose (Kirsch et al., Applied Physics Letters, 2008), whose shifts were 0.25 to 0.6 V in size (Sivasubramani et al., VLSI Symposium 2007).", "limits": "There is no silicon channel, gate metal or fixed charge, and the layer was put at the interface by hand. The potentials have no explicit long-range electrostatics. PET-MAD's energies favour large dipoles more than r²SCAN's do, so it probably exaggerates differences between layers. The slab's free faces can set its gap. The melt's height is fixed by an assumed volume for each oxide, which the added thickness mostly repeats.", "note": "This is one small glass. Its step scatters from glass to glass by 0.6 to 1.2 V, depending on the layer, so only the mean of many is a prediction. A state's shares are as the DFT code divides it among the atoms, and another division would give other shares.", "zero_of_the_shifts": "The blank only adds HfO₂ to HfO₂, which should shift nothing, yet its vacuum step lies 0.26 ± 0.05 V from that of the stack with no layer, for an unknown cause. So the zero of these shifts is unsure by about that much, and those from the blank were mostly more negative than the measured ones.", "threshold_shift_of_all_cells_V": {"mean": -0.864, "standard_error": 0.083, "cells": 128, "mean_from_the_stack_with_no_layer": -0.599}, "r2SCAN": {"vacuum_step_hafnia_less_silica_eV": -0.172, "slab_gap_eV": 4.065, "highest_filled_state_shares": {"O": 0.95, "Si": 0.0, "Hf": 0.04, "Al": 0.0, "Sr": 0.0}, "lowest_empty_state_shares": {"O": 0.69, "Si": 0.2, "Hf": 0.02, "Al": 0.0, "Sr": 0.09}, "threshold_shift_V": -1.211, "largest_force_left_eV_per_angstrom": 0.22, "dopants": {"Al": {"effective_coordination_number": 3.98, "oxygen_bond_angstrom": 1.763, "share_of_its_oxygens_on_Si": 0.25, "share_of_its_oxygens_on_Hf": 0.75}, "Sr": {"effective_coordination_number": 4.61, "oxygen_bond_angstrom": 2.514, "share_of_its_oxygens_on_Si": 0.42, "share_of_its_oxygens_on_Hf": 0.68}}, "Si_O_Si_bridges": 44, "oxygens_on_one_Si": 8, "O_O_bonds": 0}, "structure_from_the_learned_potentials": {"cell_angstrom": [10.5, 10.5, 29.0], "elements": "O O O O O O O O Si O Si O O O Si O Si O O Si O Si O O Si Si Si O O O Si O O O Si O Si O O O Si O O O O O O O O Si Si Si Si O Si O O O O Si O O Si O Si O Si O O O Si Si Hf O O Hf Hf O O O O Hf O O O O O Hf O Hf O O O O Hf O O Hf O Hf O Hf O O O O O O Hf O O O O Hf Hf Hf O Hf O O Hf O O O Hf O Hf O O O Hf Hf O O Hf O Hf O O O Hf O Hf O O Al O O O Sr Sr O Sr Sr Sr Sr Al O O O O", "tags": "00101010110110110010100000011110010101010110100010100010111100111010101121212222121221211112112121121212221122221211212211212212212211211112121111111111111111111", "positions_angstrom": [[5.346, 7.885, 5.527], [6.791, 5.822, 5.928], [7.264, 10.222, 10.331], [0.037, 2.566, 6.743], [8.858, 5.376, 15.599], [3.437, 4.273, 8.162], [6.452, 4.164, 16.333], [1.665, 0.792, 5.774], [3.137, 9.172, 10.786], [5.541, 1.657, 12.223], [1.586, 2.216, 6.537], [7.545, 4.975, 10.251], [9.661, 9.612, 9.409], [2.336, 8.826, 7.273], [8.42, 0.22, 9.343], [1.745, 3.143, 10.071], [7.77, 0.373, 6.375], [4.191, 5.452, 5.903], [7.399, 5.86, 18.152], [1.474, 7.513, 7.75], [2.906, 1.865, 12.089], [8.383, 5.905, 6.197], [7.542, 0.557, 7.971], [5.347, 9.317, 7.723], [9.937, 8.491, 5.987], [5.214, 8.133, 8.838], [2.143, 9.734, 5.912], [8.805, 3.406, 12.037], [2.949, 8.416, 12.175], [3.768, 8.234, 9.597], [9.147, 1.859, 11.683], [5.153, 6.782, 7.922], [8.458, 3.424, 8.062], [1.45, 4.031, 12.511], [2.932, 2.97, 8.977], [4.177, 10.43, 10.809], [5.375, 6.476, 6.325], [6.185, 9.582, 12.528], [8.534, 5.994, 7.822], [1.68, 9.817, 10.315], [9.028, 3.075, 6.564], [6.316, 0.638, 14.612], [9.867, 4.788, 9.898], [8.937, 9.77, 6.076], [0.034, 8.221, 11.58], [9.098, 7.178, 5.45], [3.725, 9.862, 5.471], [1.899, 6.135, 6.97], [8.976, 1.551, 10.097], [8.52, 4.809, 8.932], [6.855, 8.941, 11.189], [2.922, 4.879, 6.731], [5.168, 9.394, 6.094], [10.449, 7.977, 7.441], [6.575, 0.622, 13.035], [0.84, 8.941, 5.208], [6.199, 7.974, 10.081], [0.256, 1.735, 12.006], [8.153, 0.955, 12.611], [1.568, 2.725, 11.643], [6.382, 10.398, 5.662], [2.355, 1.893, 7.923], [0.436, 8.799, 10.096], [4.204, 2.398, 9.869], [8.898, 4.791, 11.226], [8.192, 1.866, 5.867], [4.24, 1.478, 11.226], [2.261, 3.598, 5.939], [1.185, 7.5, 9.372], [8.988, 4.465, 5.712], [9.332, 7.519, 12.427], [8.08, 4.031, 16.1], [3.934, 2.479, 23.367], [3.456, 4.63, 14.974], [2.645, 4.232, 23.737], [8.091, 9.677, 19.585], [1.268, 4.231, 22.267], [0.146, 9.482, 21.971], [7.926, 5.974, 21.777], [7.92, 9.476, 21.776], [6.747, 0.727, 20.2], [3.93, 9.479, 23.368], [6.763, 4.27, 20.125], [5.399, 5.98, 21.969], [5.084, 7.729, 23.788], [4.054, 4.056, 19.274], [2.672, 9.48, 21.785], [5.892, 4.536, 18.296], [1.015, 4.432, 16.602], [0.222, 3.986, 18.344], [9.302, 4.059, 19.937], [7.89, 7.728, 23.729], [9.09, 0.864, 19.098], [8.854, 3.372, 17.495], [1.267, 7.732, 22.269], [1.631, 0.659, 20.215], [2.639, 0.73, 23.739], [2.871, 9.483, 19.756], [0.913, 6.06, 14.47], [3.936, 5.979, 23.365], [9.454, 7.9, 13.965], [6.519, 4.231, 22.262], [4.555, 9.246, 18.258], [10.331, 7.732, 23.792], [5.086, 4.23, 23.79], [2.642, 7.732, 23.74], [1.352, 2.271, 18.186], [10.199, 5.936, 18.577], [9.179, 9.479, 23.36], [2.676, 5.983, 21.784], [0.148, 2.482, 21.971], [5.395, 9.482, 21.972], [1.616, 4.234, 20.005], [9.181, 2.48, 23.361], [5.427, 0.666, 18.574], [1.928, 0.726, 16.89], [5.082, 0.731, 23.792], [2.795, 2.336, 19.625], [7.889, 0.732, 23.725], [10.329, 0.73, 23.789], [2.348, 5.894, 15.932], [9.297, 8.105, 19.33], [7.892, 4.233, 23.738], [3.985, 7.71, 20.213], [6.512, 0.731, 22.26], [7.923, 2.488, 21.777], [0.534, 7.754, 18.293], [0.151, 5.982, 21.976], [10.333, 4.229, 23.791], [7.026, 9.937, 17.884], [1.266, 0.731, 22.267], [9.18, 5.978, 23.363], [2.204, 6.48, 17.967], [6.776, 7.859, 20.037], [6.515, 7.731, 22.259], [3.146, 0.251, 15.401], [3.112, 5.898, 19.647], [1.495, 7.832, 20.141], [4.109, 0.702, 20.057], [2.674, 2.477, 21.785], [8.491, 6.032, 19.69], [5.396, 2.482, 21.972], [8.032, 2.511, 19.621], [1.722, 9.538, 17.989], [3.149, 7.551, 15.096], [9.924, 6.694, 15.205], [0.407, 0.859, 15.69], [4.82, 6.283, 18.314], [6.46, 2.404, 18.263], [4.833, 9.123, 15.583], [4.699, 2.591, 15.221], [8.367, 2.87, 15.031], [8.571, 0.875, 16.345], [0.18, 3.486, 14.516], [1.463, 9.162, 14.231], [2.729, 6.047, 12.829], [5.303, 7.807, 19.063], [3.807, 1.632, 17.676], [9.315, 5.899, 12.298], [0.101, 7.818, 16.36], [7.999, 7.995, 11.728]]}, "structure_after_r2SCAN": {"cell_angstrom": [10.5, 10.5, 29.0], "elements": "O O O O O O O O Si O Si O O O Si O Si O O Si O Si O O Si Si Si O O O Si O O O Si O Si O O O Si O O O O O O O O Si Si Si Si O Si O O O O Si O O Si O Si O Si O O O Si Si Hf O O Hf Hf O O O O Hf O O O O O Hf O Hf O O O O Hf O O Hf O Hf O Hf O O O O O O Hf O O O O Hf Hf Hf O Hf O O Hf O O O Hf O Hf O O O Hf Hf O O Hf O Hf O O O Hf O Hf O O Al O O O Sr Sr O Sr Sr Sr Sr Al O O O O", "tags": "00101010110110110010100000011110010101010110100010100010111100111010101121212222121221211112112121121212221122221211212211212212212211211112121111111111111111111", "positions_angstrom": [[5.346, 7.885, 5.527], [6.791, 5.822, 5.928], [7.671, 10.041, 10.356], [0.037, 2.566, 6.743], [9.089, 5.903, 15.389], [3.437, 4.273, 8.162], [6.67, 4.985, 16.289], [1.665, 0.792, 5.774], [3.181, 9.235, 10.704], [5.67, 1.773, 12.02], [1.586, 2.216, 6.537], [7.65, 5.048, 10.303], [9.905, 9.933, 9.077], [2.336, 8.826, 7.273], [8.542, 0.318, 9.288], [1.783, 3.177, 10.085], [7.77, 0.373, 6.375], [4.191, 5.452, 5.903], [7.693, 6.612, 18.09], [1.474, 7.513, 7.75], [2.991, 1.815, 12.011], [8.383, 5.905, 6.197], [7.542, 0.557, 7.971], [5.347, 9.317, 7.723], [9.937, 8.491, 5.987], [5.214, 8.133, 8.838], [2.143, 9.734, 5.912], [9.028, 3.563, 12.027], [2.945, 8.502, 12.086], [3.763, 8.218, 9.558], [9.256, 1.994, 11.646], [5.153, 6.782, 7.922], [8.458, 3.424, 8.062], [1.667, 4.059, 12.534], [2.932, 2.97, 8.977], [4.293, 10.436, 10.713], [5.375, 6.476, 6.325], [6.304, 9.764, 12.482], [8.534, 5.994, 7.822], [1.775, 9.939, 10.202], [9.028, 3.075, 6.564], [6.4, 0.979, 14.507], [9.939, 4.824, 9.788], [8.937, 9.77, 6.076], [-0.24, 8.562, 11.29], [9.098, 7.178, 5.45], [3.725, 9.862, 5.471], [1.899, 6.135, 6.97], [8.956, 1.686, 10.075], [8.52, 4.809, 8.932], [6.946, 8.94, 11.233], [2.922, 4.879, 6.731], [5.168, 9.394, 6.094], [10.449, 7.977, 7.441], [6.667, 0.814, 12.949], [0.84, 8.941, 5.208], [6.195, 8.063, 10.096], [0.35, 1.782, 11.946], [8.25, 1.138, 12.584], [1.683, 2.746, 11.663], [6.382, 10.398, 5.662], [2.355, 1.893, 7.923], [0.481, 9.009, 9.925], [4.244, 2.414, 9.79], [9.087, 4.93, 11.184], [8.192, 1.866, 5.867], [4.325, 1.488, 11.133], [2.261, 3.598, 5.939], [1.196, 7.605, 9.362], [8.988, 4.465, 5.712], [9.387, 7.697, 12.336], [8.26, 4.663, 16.033], [4.211, 3.248, 23.295], [3.705, 5.066, 14.93], [2.922, 5.001, 23.665], [8.362, 10.414, 19.528], [1.546, 5.0, 22.195], [0.423, 10.25, 21.898], [8.203, 6.743, 21.704], [8.198, 10.245, 21.704], [7.003, 1.48, 20.12], [4.208, 10.248, 23.295], [7.033, 5.027, 20.055], [5.676, 6.749, 21.897], [5.362, 8.498, 23.716], [4.308, 4.798, 19.164], [2.95, 10.248, 21.712], [6.154, 5.308, 18.251], [1.087, 5.222, 16.494], [0.474, 4.688, 18.278], [9.561, 4.767, 19.84], [8.168, 8.497, 23.656], [9.346, 1.606, 19.013], [9.107, 4.065, 17.384], [1.545, 8.501, 22.197], [1.886, 1.429, 20.132], [2.917, 1.498, 23.666], [3.107, 10.245, 19.678], [1.262, 6.564, 14.308], [4.213, 6.748, 23.293], [9.705, 8.21, 13.798], [6.797, 5.0, 22.19], [4.802, 9.978, 18.241], [10.608, 8.501, 23.72], [5.364, 4.999, 23.717], [2.92, 8.501, 23.668], [1.757, 3.075, 18.051], [10.507, 6.65, 18.572], [9.456, 10.248, 23.288], [2.953, 6.752, 21.711], [0.426, 3.25, 21.899], [5.672, 10.25, 21.9], [1.88, 4.982, 19.957], [9.458, 3.249, 23.288], [5.692, 1.411, 18.443], [2.244, 1.404, 16.731], [5.359, 1.499, 23.719], [3.045, 3.128, 19.586], [8.166, 1.501, 23.652], [10.606, 1.499, 23.716], [2.647, 6.415, 15.853], [9.573, 8.87, 19.155], [8.169, 5.001, 23.665], [4.243, 8.474, 20.189], [6.789, 1.5, 22.187], [8.2, 3.257, 21.704], [0.824, 8.447, 18.164], [0.429, 6.751, 21.904], [10.611, 4.998, 23.718], [7.283, 10.659, 17.822], [1.543, 1.5, 22.195], [9.458, 6.747, 23.29], [2.489, 7.149, 17.864], [7.053, 8.634, 19.983], [6.792, 8.5, 22.186], [3.238, 0.591, 15.265], [3.366, 6.668, 19.583], [1.767, 8.56, 20.029], [4.349, 1.514, 19.892], [2.951, 3.246, 21.713], [8.781, 6.766, 19.621], [5.674, 3.25, 21.899], [8.272, 3.236, 19.554], [1.943, 10.271, 17.91], [3.475, 8.022, 15.065], [10.273, 7.144, 15.113], [0.642, 1.747, 15.676], [5.098, 7.053, 18.302], [6.72, 3.161, 18.174], [5.065, 9.627, 15.653], [5.256, 3.223, 15.205], [8.311, 3.414, 15.013], [8.849, 1.513, 16.36], [0.304, 3.973, 14.51], [1.777, 9.471, 14.113], [2.99, 6.13, 12.714], [5.562, 8.569, 19.058], [4.192, 2.24, 17.313], [9.623, 6.087, 12.15], [0.423, 8.352, 16.204], [7.844, 7.829, 11.94]]}, "run_times": ["melt and quench of 2 cells with the learned potential PET-MAD, 64 runs (161 atoms): 2,512 to 5,317 s each on 4 vCPUs (AMD EPYC, Intel Xeon).", "r²SCAN relaxation, 128 runs (161 atoms): 124 to 1,238 s each on 16 vCPUs (AMD EPYC, Intel Xeon).", "HSE06 single point, 4 runs (161 atoms): 548 to 778 s each on 16 vCPUs (AMD EPYC, Intel Xeon)."]}